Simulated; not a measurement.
{"formula": "Ti3AlO", "space_group": "Cmcm", "property": "relaxed structure and formation energy", "method": {"name": "r²SCAN", "program": "dft", "known_error": "On compounds other than oxides and halides in our tests, it missed measured formation enthalpies by 0.06 eV per atom and volumes by 1.6% on average. Its competing phases and elements may have used one too. Put on one zero, their energies agreed within 0.13 meV per atom in nine of ten, but about one magnetic run in fifty ended in another state."}, "notes": ["A learned potential took the relaxation's first steps, and DFT finished it. No distortion of lower symmetry was looked for, except any that an order of spins or orbitals brings, so the crystal may be unstable against one.", "The hull is built from a list of measured and predicted phases of these elements, in the same method. Most of those were relaxed by a learned potential and then loosely by DFT, which in a few left the potential's cell as it was.", "In our tests the cohesive energies of 22 transition metals missed by 0.4 eV per atom on average, and a compound carries its elements' errors in proportion.", "The states at the Fermi level are averaged over about 0.1 eV.", "A label such as Ti1 counts that element's sites, in the structure's order.", "The formation energy is relative to ω-Ti (lower in r²SCAN than its usual form), fcc Al and O₂ molecules.", "Our list of phases has no other structure of this formula, so none was compared."], "values": {"formation_energy_eV_per_atom": -1.385, "energy_above_hull_meV_per_atom": 2, "cohesive_energy_eV_per_atom": 5.48, "band_gap_eV": 0.0, "states_at_fermi_level_per_eV_per_atom": 0.57, "unenhanced_sommerfeld_coefficient_mJ_per_K2_per_mol_of_atoms": 1.34, "density_g_per_cm3": 4.52, "volume_Å3_per_atom": 13.7, "magnetic_order": "none", "dimensions_of_bonding": 3, "is_polar": false, "nearest_neighbours_Å": {"Ti–O": 2.07, "Ti–Al": 2.68}, "neighbours": {"Ti1": "2 O at 2.15 Å (161° apart), 3 Al (2 at 2.75 and 1 at 3.05 Å) and 10 Ti (4 at 2.98, 4 at 3.00 and 2 at 3.02 Å)", "Ti2": "2 O at 2.07 Å (94° apart), 3 Al (1 at 2.68 and 2 at 2.74 Å) and 9 Ti at 2.84 to 3.02 Å", "Al": "9 Ti at 2.68 to 3.05 Å and 2 Al at 3.02 Å", "O": "6 Ti (4 at 2.07 and 2 at 2.15 Å) [OTi₆ octahedron, angles 86 to 94°]"}, "lowest_mixture_of_other_formulas": [{"formula": "Ti3Al2O", "space_group": "P4_132", "share_of_atoms": 0.4, "formation_energy_eV_per_atom": -1.285, "structure_is_from": "Alexandria"}, {"formula": "Ti6Al2O", "space_group": "P-3m1", "share_of_atoms": 0.3, "formation_energy_eV_per_atom": -0.922, "structure_is_by_analogy": true}, {"formula": "Ti2O", "space_group": "Pnnm", "share_of_atoms": 0.3, "formation_energy_eV_per_atom": -1.986, "structure_is_by_analogy": true}], "energy_above_that_mixture_meV_per_atom": 2}, "structure": {"cell": {"a": 3.018, "b": 10.685, "c": 8.498}, "sites": [["Ti", "4c", 0, 0.0327, 0.25], ["Ti", "8f", 0, 0.3693, 0.0288], ["Al", "4c", 0, 0.7474, 0.25], ["O", "4a", 0, 0, 0]], "relaxed_in": "r²SCAN", "before_relaxation": {"source": "a calculated one from the Open Quantum Materials Database", "space_group": "Cmcm", "cell": {"a": 3.03, "b": 10.675, "c": 8.49}, "sites": [["Ti", "4c", 0, 0.0324, 0.25], ["Ti", "8f", 0, 0.3687, 0.0294], ["Al", "4c", 0, 0.7478, 0.25], ["O", "4a", 0, 0, 0]]}}, "notes_on_the_results": {"notes": ["The relaxed crystal is itself among the listed phases, one from OQMD.", "No lower state came from starting with parallel or opposed spins."]}, "run_times": {"relaxation_and_ground_state": ["The learned potential PET-MAD, first guess at the structure, which DFT may not use (10 atoms): 15 s on 4 vCPUs (AMD EPYC).", "r²SCAN single point, 7 runs (10 atoms): from 11 s (80 k-points, spin-polarised) to 37 s (288 k-points, spin-polarised, light settings) on 4 vCPUs (AMD EPYC), summing to 2.4 min.", "r²SCAN single point, 4 runs (20 atoms, 144 k-points, spin-polarised, light settings): 13 to 18 s each on 16 vCPUs (AMD EPYC), summing to 60 s.", "r²SCAN relaxation, 2 runs (10 atoms): 12 s (288 k-points, 7 steps) and 17 s (648 k-points, 5 steps) on 16 vCPUs (AMD EPYC).", "r²SCAN single point with band energies (10 atoms, 432 k-points, bands at 273 k-points): 11 s on 16 vCPUs (AMD EPYC).", "Together these used 37 vCPU-minutes."]}}